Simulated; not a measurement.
{"formula": "Pd2MnSn", "space_group": "Fm-3m", "property": "relaxed structure and ground state", "method": {"name": "r²SCAN", "program": "VASP 6.6.1", "in_general": "The crystal is relaxed with density functional theory in VASP, a plane-wave PAW code, using r²SCAN, a meta-GGA functional, with spin. DFT starts from a learned potential's guess (PET-MAD or PET-OMat) where that lies near the starting structure, and from the starting structure too where the guess goes far. A few collinear magnetic orders are tried wherever a moment survives, and the relaxation keeps the starting symmetry unless such an order lowers it. All this is at 0 K, for perfectly ordered crystals, without zero-point energy, spin–orbit coupling, a Hubbard U or long-range dispersion forces. VASP gives the energies, forces and stresses, and our own optimiser moves the atoms and the cell, with the stress corrected for the finite cutoff.", "caveats": ["Grey tin, the reference for Sn, really lies about 0.02 eV per atom below white tin, the metal (Mehl et al., arXiv:2010.07168), and r²SCAN makes that 0.13. So a metal's formation energy can be about 0.1 eV too high for each Sn atom, as our fit to measured intermetallics also finds, with a wide scatter. That changes its energy above competing phases only as far as elemental Sn is one of those competing phases.", "In our tests r²SCAN made most magnetic metals' net moments too large, a few by over half. A weak moment can be several times too large, and even a large one may not be real."]}, "notes": ["Grey tin, the reference for Sn, really lies about 0.02 eV per atom below white tin, the metal (Mehl et al., arXiv:2010.07168), and r²SCAN makes that 0.13. So a metal's formation energy can be about 0.1 eV too high for each Sn atom, as our fit to measured intermetallics also finds, with a wide scatter. That changes its energy above competing phases only as far as elemental Sn is one of those competing phases.", "In our tests r²SCAN made most magnetic metals' net moments too large, a few by over half. A weak moment can be several times too large, and even a large one may not be real."], "values": {"volume_Å3_per_atom": 16.35, "density_g_per_cm3": 9.81, "formation_energy_eV_per_atom": -0.528, "cohesive_energy_eV_per_atom": 4.19, "band_gap_eV": 0.0, "magnetic_order": "ferromagnetic", "net_spin_moment_μB_per_formula_unit": 4.38, "largest_atomic_spin_moment_μB": 4.21}, "structure": {"cell": {"a": 6.395}, "sites": [["Pd", "8c", 0.25, 0.25, 0.25], ["Mn", "4a", 0, 0, 0], ["Sn", "4b", 0.5, 0.5, 0.5]], "relaxed_in": "r²SCAN", "starting_structure": "a measured one from the Crystallography Open Database", "before_relaxation": {"space_group": "Fm-3m", "cell": {"a": 6.383}, "sites": [["Pd", "8c", 0.25, 0.25, 0.25], ["Mn", "4a", 0, 0, 0], ["Sn", "4b", 0.5, 0.5, 0.5]]}}, "measured": ["Measured at an unlisted temperature: a = 6.383 Å (Physica Status Solidi, Sectio A: Applied Research 3, 959, 1970; COD 1538726). The relaxed volume is 0.6% larger."], "notes_on_the_results": {"notes": ["Relaxed Pd₂MnSn: space group Fm-3m, 4 atoms in the primitive cell, 16.35 Å³ per atom, 9.81 g/cm³", "Neighbours: Pd has 4 Mn at 2.77 Å, 4 Sn at 2.77 Å and 6 Pd at 3.20 Å. Mn has 8 Pd at 2.77 Å and 6 Sn at 3.20 Å. Sn has 8 Pd at 2.77 Å and 6 Mn at 3.20 Å.", "Formation energy: −0.528 eV per atom, from fcc Pd (space group Fm-3m, ferromagnetic in r²SCAN, unlike the real metal; the moments lower it by about 10 meV per atom), antiferromagnetic δ-Mn (space group Im-3m, lower in r²SCAN than its usual form) and grey Sn (space group Fd-3m).", "Cohesive energy: 4.19 eV per atom, from free atoms. The elements' own are Pd 4.09, Mn 3.23, Sn 3.22. These all leave out spin–orbit coupling, which usually lowers a free atom's energy more than a bound one's, and so would probably lower the crystal's cohesive energy by up to about 0.08 eV per atom.", "Magnetism: ferromagnetic, with a net moment of 4.38 μB per formula unit (μ₀M = 0.781 T). The moments within atomic spheres, whose radii are about 0.4 of each atom's shortest bond and so grow with it, are Pd 0.08, Mn 4.21, Sn −0.04 μB.", "This is the lowest state found from five collinear starts. On the structure relaxed from parallel spins, rougher runs with fewer k-points give the states these energies in meV per Mn, by the share of Mn–Mn pairs that are opposed: parallel, 0; 1/4 at 4.52 Å and half at 6.40 Å, +17.5; 2/3 at 4.52 Å and 1/3 at 6.40 Å, +23; half at 4.52 Å and all at 6.40 Å, +31. With each relaxed and with the full k-points, the best other state lies 34 meV per Mn higher. The list leaves out further states, from +53 up.", "Band gap (r²SCAN): none, so it is a metal. The density of states at the Fermi level, averaged over about 0.1 eV, is 0.38 per eV per atom. Its spin polarisation is 11%, in favour of the minority spin."]}, "run_times": {"this_calculation": ["VASP, r²SCAN single point, 6 runs (spin-polarised, light settings): from 55 s (4 atoms, 4×4×4 k-mesh) to 6.6 min (8 atoms, 256 k-points) on 4 vCPUs (AMD EPYC), summing to 16 min.", "VASP, r²SCAN single point, 4 runs (spin-polarised): from 9.1 min (8 atoms, 392 k-points) to 56 min (16 atoms, 432 k-points) on 16 vCPUs, summing to 92 min.", "The learned potential PET-OMat, finite-difference Hessian to precondition DFT's relaxation, 4 runs: from 9 s to 11 s (both of those: 4 atoms) on 4 vCPUs, summing to 39 s.", "VASP, r²SCAN relaxation (4 atoms, 7×7×7 k-mesh, spin-polarised, 2 steps): 3.2 min on 4 vCPUs (AMD EPYC).", "VASP, r²SCAN relaxation, 2 runs (spin-polarised, 2 steps): 3.5 min (4 atoms, 12×12×12 k-mesh) and 8.8 min (8 atoms, 196 k-points) on 16 vCPUs.", "VASP, r²SCAN relaxation (16 atoms, 432 k-points, spin-polarised, 4 steps): 47 min on 32 vCPUs (Intel Xeon).", "VASP, r²SCAN single point with band energies (4 atoms, 12×12×12 k-mesh, bands at 72 k-points, spin-polarised): 2.7 min on 16 vCPUs (Intel Xeon).", "Together these used 55 vCPU-hours."]}}